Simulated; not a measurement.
{"formula": "Cu2Nb3S6", "space_group": "P3m1", "property": "magnetic ground state among collinear orders", "method": {"name": "r²SCAN+rVV10", "program": "dft", "known_error": "On metals with no moment on V to Ni or in an f shell in our tests, it told rightly whether a magnet has a net moment or is an antiferromagnet in 4 of 7, gave moments to 7 of 18 that have no magnetic order, and made weak magnets' moments several times too large. Its competing phases and elements may have used any of our builds. Put on one zero, their energies agreed within 0.13 meV per atom in nine of ten, but about one magnetic run in fifty ended in another state."}, "notes": ["The moments are spins alone, and a site's is that within a sphere whose radius is about 0.4 of its atom's shortest bond.", "A label such as Nb4 counts that element's sites, in the structure's order."], "caution": "Some of these results are doubtful; see the notes after them.", "structure": {"cell": {"a": 3.361, "c": 38.858}, "sites": [["Cu", "1a", 0, 0, 0], ["Cu", "1a", 0, 0, 0.3275], ["Cu", "1a", 0, 0, 0.6533], ["Cu", "1b", "1/3", "2/3", 0.9588], ["Nb", "1a", 0, 0, 0.0749], ["Nb", "1a", 0, 0, 0.401], ["Nb", "1a", 0, 0, 0.7268], ["Nb", "1b", "1/3", "2/3", 0.2312], ["Nb", "1b", "1/3", "2/3", 0.557], ["Nb", "1b", "1/3", "2/3", 0.8839], ["S", "1a", 0, 0, 0.1923], ["S", "1a", 0, 0, 0.2714], ["S", "1a", 0, 0, 0.5181], ["S", "1a", 0, 0, 0.5972], ["S", "1a", 0, 0, 0.8444], ["S", "1a", 0, 0, 0.9248], ["S", "1b", "1/3", "2/3", 0.0339], ["S", "1b", "1/3", "2/3", 0.1144], ["S", "1b", "1/3", "2/3", 0.3596], ["S", "1b", "1/3", "2/3", 0.4401], ["S", "1b", "1/3", "2/3", 0.6854], ["S", "1b", "1/3", "2/3", 0.766]], "relaxed_in": "r²SCAN+rVV10", "starting_structure": "a calculated one from the Materials Project"}, "values": {"magnetic_order": "ferromagnetic", "kind_of_order_is_decided_in_this_method": false, "net_moment_μB_per_formula_unit": 0.14, "magnetisation_T": 0.009, "site_moments_μB": {"Nb4": 0.07, "Nb5": 0.08}, "spin_polarisation_at_fermi_level_percent": -8, "list_of_orders": [{"order": "parallel spins", "energy_meV_per_magnetic_atom": 0}, {"order": "no moments", "energy_meV_per_magnetic_atom": 5.2}]}, "ground_state": {"method": "r²SCAN+rVV10", "program": "dft", "energy_above_hull_meV_per_atom": 106}, "notes_on_the_results": {"notes": ["By their coarse meshes of k-points, the list's energies can be several meV off.", "The polarisation is averaged over about 0.1 eV, and is negative since it favours the minority spin.", "The crystal's relaxation moved far from the starting structure.", "The crystal lies 106 meV per atom above another structure of this formula, one from our own calculations in space group Cmc2_1.", "The magnetic order is undecided, since the lowest states are too close to rank with confidence. The values are for one of them. DFT often gives a metal weak moments that the real one lacks, so this one's may not be real.", "No state is clearly lower than this one, of those found from five collinear starts. The list's distances and energies, per magnetic atom, are from rougher runs with fewer k-points, on the structure relaxed from parallel spins. With the two compared states relaxed and with the full k-points, the best other state lies 1.3 meV per magnetic atom higher. One rougher run, whose opposed spins are slight within the atomic spheres, ended 0.1 meV per magnetic atom below parallel spins, and isn't counted among the other states. The atoms that count as magnetic here are 1/3 of the Nb."]}}